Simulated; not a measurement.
{"formula": "W2SeS3", "space_group": "Pm", "property": "point defect", "of": {"defect": "interstitial H"}, "method": {"name": "r²SCAN+rVV10 supercell at one k-point, searched from several starting structures in PBEsol, corrected for its size, and set against HSE06's band edges", "program": "VASP 6.6.1, with our DFT code for the band edges and the permittivity, and pydefect 0.10.1 for the correction", "known_error": "This sort of defect wasn't checked systematically, but donors' levels deeper than 0.1 eV were 0.4 eV from measured ones on average, and anion vacancies' 0.6 eV; formation energies were 0.5 eV off for Schottky and Frenkel pairs, nearly all in halides, and a like calculation of neutral oxygen vacancies was 0.8 eV off."}, "notes": ["Charges from +1 to −1 were calculated, in a supercell of 48 atoms whose images lie 9.7 Å apart. There, at one mean-value k-point, away from Γ, VASP relaxed 13 defect structures with PBEsol, and then, with r²SCAN+rVV10, the best at each charge that the defect held. A relaxation stops, often at its first step in the second functional, once it is predicted to gain under 4 meV more in the first or 8 meV in the second, and that gain is counted. One that runs out of steps may have up to 50 meV left. The size correction (after Kumagai and Oba) uses a static permittivity of 5.7 to 13.7 by axis.", "H₂ is taken as no richer than at 1000 K and 1 bar, and all else is at 0 K. Steam and hydrogen's other gaseous compounds are counted only as solids at 0 K, so in a crystal that hydrogen reduces easily the true formation energy is higher.", "The remaining notes are on the crystal's structure and ground state.", "The gap in r²SCAN+rVV10 is typically 20 to 30% too narrow, by our tests.", "With spin–orbit coupling a gap in r²SCAN+rVV10 is usually too narrow, so it needn't be nearer the real one than the gap without."], "caution": "Some of these results are doubtful; see the notes after them.", "values": {"host_band_gap_eV": 1.54, "stable_charges": [1, 0, -1], "transition_levels": [{"charges": "+1/0", "above_valence_band_eV": 1.05, "below_conduction_band_eV": 0.48}, {"charges": "0/-1", "above_valence_band_eV": 1.29, "below_conduction_band_eV": 0.25}], "formation_energy_with_fermi_level_at_valence_band_top_eV": {"+1": 1.3, "0": 2.35, "-1": 3.64}, "formation_energy_with_fermi_level_in_mid_gap_eV": 2.07, "growth_for_these_energies": {"favours_the_defect": "most", "chemical_potentials_from_elements_at_0_K_eV": {"H": -0.71}, "in_equilibrium_with": ["H₂ gas at 1000 K and 1 bar"]}, "unpaired_electrons": {"+1": 0, "0": 1, "-1": 0}, "capture_of_a_carrier": {"charge_before": 0, "captures": "hole", "zero_phonon_line_eV": 1.05, "relaxation_energy_eV": 0.09, "mean_phonon_energy_meV": 26, "huang_rhys_factor": 3.4, "classical_barrier_to_nonradiative_capture_eV": 2.61, "emission_peak_if_radiative_eV": 0.96, "emission_width_at_300_K_eV": 0.17}}, "structure": {"cell": {"a": 5.544, "b": 3.204, "c": 7.343, "beta": 120.31}, "sites": [["W", "1a", 0, 0, 0], ["W", "1b", 0.4943, 0.5, 0.9994], ["Se", "1a", 0.8442, 0, 0.2696], ["S", "1a", 0.5032, 0, 0.758], ["S", "1b", -0.0016, 0.5, 0.7539], ["S", "1b", 0.3274, 0.5, 0.2443]], "relaxed_in": "r²SCAN+rVV10", "starting_structure": "a calculated one from the Open Quantum Materials Database"}, "ground_state": {"method": "r²SCAN+rVV10", "program": "our DFT code", "energy_above_hull_meV_per_atom": 3, "magnetic_order": "none"}, "notes_on_the_results": {"notes": ["Aligned by the mean electrostatic potential, HSE06's valence-band top lies 0.22 eV below r²SCAN+rVV10's, and its conduction-band bottom 0.18 eV above r²SCAN+rVV10's, whose gap is 1.13 eV with the supercell's settings. These values leave out spin–orbit coupling, which narrows the ground state's gap by 0.13 eV. Unless it is said below, a deep level stays put while those edges move, so its depth changes by that edge's shift.", "At a charge of +1, it has 3 W at 1.88 Å. At a charge of 0, with one unpaired electron and 40% of the atoms' spin on one W, it has 3 W at 1.91 Å. At a charge of −1, it has 1 Se at 1.65 Å.", "At a charge of 0 the defect can capture a hole from the valence-band top, which frees 1.05 eV. The atoms then move, by 1.3 amu^½ Å in mass-weighted distance, and give 0.09 eV to phonons, so the emission peaks at 0.96 eV. By the forces that set off that motion, the phonons' mean energy is 26 meV, and so the Huang–Rhys factor is 3.4. That makes the band 0.11 eV wide at half its height in the cold, and 0.17 eV at 300 K. The two states' parabolas cross 2.6 eV up, which is the classical barrier to capture without light. Any error in HSE06's gap passes into these energies. Stiff modes rule the phonons' mean energy, so the Huang–Rhys factor is a lower bound. In our tests in GaN, this method's emission peaks were 0.15 to 0.9 eV too low.", "The charge 0 is stable by only 0.12 eV, which is within this method's error, so it may not be stable at all. Only its likeliest places were calculated, so a lower one may have been missed. Only the nearest neighbours are listed, so longer bonds may be left out.", "The remaining notes are on the crystal's structure and ground state.", "The crystal's relaxation moved far from the starting structure."]}, "run_times": {"this_property": ["Our DFT code, r²SCAN single point, 2 runs (6 atoms): 7 s (72 k-points) and 13 s (320 k-points) on 4 vCPUs (AMD EPYC).", "Our DFT code, r²SCAN single point with band energies, 3 runs (6 atoms): from 6 s (180 k-points, bands at 4 k-points) to 18 s (72 k-points, bands at 165 k-points) on 4 vCPUs (AMD EPYC), summing to 33 s.", "Our DFT code, HSE06 single point with band energies (6 atoms, 144 k-points, bands at 3 k-points): 67 s on 16 vCPUs (AMD EPYC).", "Our DFT code, r²SCAN DFPT Γ-point phonons, permittivity and Born charges with their ground state (6 atoms, 140 k-points, further k-points of its own for the field's response): 30 s on 16 vCPUs (AMD EPYC).", "pydefect, finite-size charge corrections, 15 runs: 1 to 3 s each on 4 vCPUs (AMD EPYC), summing to 35 s.", "Its runs, timed or not, include those on the perfect crystal, and any on an element, but not those behind its hull of competing phases."]}}